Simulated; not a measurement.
{"formula": "Li2MgHg3", "space_group": "P4/mmm", "property": "plasma frequency and Fermi velocity", "method": {"name": "r²SCAN", "program": "The DFT code and BoltzTraP2 26.3.1", "known_error": "In our tests on 28 metals, its plasma frequencies missed the measured ones by 13% in the median and were mostly too high, most of all in the magnets Fe and FeSn, at 1.7 and 2.6 times the measured."}, "notes": ["BoltzTraP2 interpolated the bands from 2800 irreducible k-points. The sums over the Fermi surface are at 300 K, without spin–orbit coupling. The plasma frequency is Drude's, unscreened. All electrons are taken to have one mean free path λ, which isn't calculated. Correlations that make electrons heavier are left out."], "values": {"plasma_frequency_eV": 7.97, "rms_fermi_velocity_1e5_m_per_s": 12.5, "resistivity_times_mean_free_path_1e-16_ohm_m2": 10.0, "lowest_plasma_frequency_eV": 7.59, "highest_plasma_frequency_eV": 8.15, "resistivity_times_mean_free_path_along_best_axis_1e-16_ohm_m2": 9.59, "resistivity_times_mean_free_path_along_worst_axis_1e-16_ohm_m2": 11.0}, "structure": {"cell": {"a": 3.355, "c": 9.999}, "sites": [["Li", "2g", 0, 0, 0.338], ["Mg", "1a", 0, 0, 0], ["Hg", "1d", 0.5, 0.5, 0.5], ["Hg", "2h", 0.5, 0.5, 0.1811]], "relaxed_in": "r²SCAN", "starting_structure": "a calculated one from the Open Quantum Materials Database"}, "ground_state": {"method": "r²SCAN", "program": "dft", "energy_above_hull_meV_per_atom": 0, "magnetic_order": "none"}, "notes_on_the_results": {"notes": ["The plasma frequency is 8.15 eV in the ab plane and 7.59 along c, with a root mean square of 7.97. On their own k-mesh, these sums have 0.29 states per eV and atom at the Fermi level.", "The resistivity times λ is 9.59 × 10⁻¹⁶ Ω m² in the ab plane and 11.0 along c, with a harmonic mean of 10.0."]}, "run_times": {"this_property": ["r²SCAN single point with band energies, 2 runs (6 atoms, 392 k-points): 13 s (bands at 72 k-points) and 18 s (bands at 180 k-points) on 4 vCPUs (Intel Xeon).", "r²SCAN single point with band energies, 8 runs (6 atoms, 392 k-points): from 8 s (bands at 429 k-points) to 15 s (bands at 1,400 k-points) on 16 vCPUs (Intel Xeon), summing to 94 s.", "BoltzTraP2, band interpolation and Boltzmann transport, 5 runs (6 atoms, 4 bands): from 11 s (180 irreducible k-points) to 64 s (2,800 irreducible k-points) on 4 vCPUs (Intel Xeon), summing to 2.1 min.", "Together these used 35 vCPU-minutes."]}}